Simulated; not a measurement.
{"formula": "Co3Ni4Pt2", "space_group": "C2/m", "property": "magnetic ground state among collinear orders", "method": {"name": "r²SCAN", "program": "dft", "known_error": "On metals of V to Ni other than oxides and halides in our tests, it told rightly whether a magnet has a net moment or is an antiferromagnet in 82 of 96, made strong magnets' net moments 14% too large on average, and gave moments to 13 of 22 that have no magnetic order. Its competing phases and elements may have used any of our builds. Put on one zero, their energies agreed within 0.13 meV per atom in nine of ten, but about one magnetic run in fifty ended in another state."}, "notes": ["The moments are spins alone, and a site's is that within a sphere whose radius is about 0.4 of its atom's shortest bond.", "A label such as Co1 counts that element's sites, in the structure's order.", "The values with spin–orbit coupling rest on a further run, with no atom moved and the spins started along c. All the others leave it out.", "Moments that are too large can reverse the polarisation's sign, as they do in iron.", "r²SCAN puts the magnetic metals Cr, Fe and Co too low in energy beside many of their compounds, so one that has been made can seem unstable, most of all where that element is among its competing phases.", "In our tests r²SCAN made most magnetic metals' net moments too large, a few by over half. A weak moment can be several times too large, and even a large one may not be real."], "caution": "Some of these results are doubtful; see the notes after them.", "structure": {"cell": {"a": 8.007, "b": 3.62, "c": 7.696, "beta": 107.45}, "sites": [["Co", "2a", 0, 0, 0], ["Co", "4i", 0.3396, 0, 0.4483], ["Ni", "4i", -0.0011, 0, 0.3379], ["Ni", "4i", 0.3315, 0, 0.1096], ["Pt", "4i", 0.3338, 0, 0.7755]], "relaxed_in": "r²SCAN", "starting_structure": "a calculated one from the Alexandria database"}, "values": {"magnetic_order": "ferromagnetic", "kind_of_order_is_decided_in_this_method": true, "net_moment_μB_per_formula_unit": 9.59, "magnetisation_T": 1.05, "site_moments_μB": {"Co1": 2.02, "Co2": 2.06, "Ni1": 0.84, "Ni2": 0.87, "Pt": 0.37}, "spin_polarisation_at_fermi_level_percent": -69, "with_spin_orbit": {"sizes_of_spin_moments_μB": {"Co": 2.04, "Ni": 0.84, "Pt": 0.37}, "net_spin_moment_μB_per_formula_unit": 9.53}, "without_it_on_the_same_k_points": {"sizes_of_spin_moments_μB": {"Co": 2.05, "Ni": 0.85, "Pt": 0.37}, "net_spin_moment_μB_per_formula_unit": 9.59}, "list_of_orders": [{"order": "parallel spins", "energy_meV_per_magnetic_atom": 0}, {"order": "spins opposed in none of the Co2–Co2 pairs at 2.45 Å, none of the Ni1–Ni1 pairs at 2.49 Å, none of the Co2–Ni1 pairs at 2.50 Å and all of the Co1–Ni2 pairs at 2.54 Å (0.5 to 0.8 μB on Ni)", "energy_meV_per_magnetic_atom": 72}, {"order": "spins opposed in none of the Co2–Co2 pairs at 2.45 Å, none of the Ni1–Ni1 pairs at 2.49 Å, none of the Co2–Ni1 pairs at 2.50 Å and 1/3 of the Co1–Ni2 pairs at 2.54 Å (0.2 to 0.7 μB on Ni)", "energy_meV_per_magnetic_atom": 93}, {"order": "spins opposed in all of the Co2–Co2 pairs at 2.45 Å, none of the Ni1–Ni1 pairs at 2.49 Å, half of the Co2–Ni1 pairs at 2.50 Å and none of the Co1–Ni2 pairs at 2.54 Å", "energy_meV_per_magnetic_atom": 107}]}, "ground_state": {"method": "r²SCAN", "program": "dft", "energy_above_hull_meV_per_atom": 34}, "notes_on_the_results": {"notes": ["By their coarse meshes of k-points, the list's energies can be several meV off.", "The polarisation is averaged over about 0.1 eV, and is negative since it favours the minority spin.", "This is the lowest state found from 38 collinear starts. The list's distances and energies, per Co or Ni atom, are from rougher runs with fewer k-points, on the structure relaxed from parallel spins. With the two compared states relaxed and with the full k-points, the best other state lies 67 meV per Co or Ni atom higher. The list leaves out further states, from +104 up."]}}